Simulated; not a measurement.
{"formula": "Sc6BiSb5", "space_group": "C2/m", "property": "relaxed structure and formation energy", "method": {"name": "r²SCAN+rVV10", "program": "dft"}, "notes": ["A learned potential took the relaxation's first steps, and DFT finished it. No distortion of lower symmetry was looked for, except any that an order of spins or orbitals brings, so the crystal may be unstable against one.", "The values with spin–orbit coupling rest on a further run, with no atom moved. All the others leave it out.", "The hull is built from a list of measured and predicted phases of these elements, in the same method. Most of those were relaxed by a learned potential and then loosely by DFT, which in a few left the potential's cell as it was.", "In our tests the cohesive energies of 22 transition metals missed by 0.4 eV per atom on average, and a compound carries its elements' errors in proportion.", "Without spin–orbit coupling, which lowers free atoms of Tl, Pb, Bi and Po, the cohesive energy is too high.", "The states at the Fermi level are averaged over about 0.1 eV.", "A label such as Sc1 counts that element's sites, in the structure's order.", "The formation energy is relative to hcp Sc (ferromagnetic in r²SCAN+rVV10, unlike the real metal; the moments lower that metal by about 40 meV per Sc atom), rhombohedral Bi and rhombohedral Sb.", "Our list of phases has no other structure of this formula, so none was compared."], "structure": {"cell": {"a": 7.201, "b": 12.466, "c": 7.205, "beta": 109.45}, "sites": [["Sc", "4i", 0.254, 0, 0.7489], ["Sc", "8j", 0.2469, 0.3312, 0.7472], ["Bi", "2a", 0, 0, 0], ["Sb", "2d", 0, 0.5, 0.5], ["Sb", "4g", 0, 0.333, 0], ["Sb", "4h", 0, 0.1651, 0.5]], "relaxed_in": "r²SCAN+rVV10", "before_relaxation": {"source": "a calculated one from the Alexandria database", "space_group": "C2/m", "cell": {"a": 7.239, "b": 12.544, "c": 7.238, "beta": 109.47}, "sites": [["Sc", "4i", 0.2548, 0, 0.7491], ["Sc", "8j", 0.2463, 0.3309, 0.7467], ["Bi", "2a", 0, 0, 0], ["Sb", "2d", 0, 0.5, 0.5], ["Sb", "4g", 0, 0.3328, 0], ["Sb", "4h", 0, 0.1646, 0.5]]}}, "values": {"formation_energy_eV_per_atom": -1.085, "energy_above_hull_meV_per_atom": 2, "cohesive_energy_eV_per_atom": 4.57, "band_gap_eV": 0.0, "states_at_fermi_level_per_eV_per_atom": 0.15, "unenhanced_sommerfeld_coefficient_mJ_per_K2_per_mol_of_atoms": 0.35, "density_g_per_cm3": 5.92, "volume_Å3_per_atom": 25.41, "magnetic_order": "none", "formation_energy_with_spin_orbit_eV_per_atom": -1.083, "band_gap_with_spin_orbit_eV": 0.0, "states_at_fermi_level_with_spin_orbit_per_eV_per_atom": 0.15, "dimensions_of_bonding": 3, "is_polar": false, "nearest_neighbours_Å": {"Sc–Sb": 2.91, "Sc–Bi": 2.97}, "neighbours": {"Sc1": "5 Sb (1 at 2.91 and 4 at 2.93 Å) and 1 Bi at 2.97 Å", "Sc2": "5 Sb (1 at 2.92 and 4 at 2.94 Å) and 1 Bi at 2.98 Å", "Bi": "6 Sc (2 at 2.97 and 4 at 2.98 Å) [octahedron]", "Sb1": "6 Sc (2 at 2.91 and 4 at 2.94 Å) [octahedron]", "Sb2": "6 Sc (2 at 2.93 and 4 at 2.94 Å) [octahedron]", "Sb3": "6 Sc (2 at 2.92, 2 at 2.93 and 2 at 2.94 Å) [octahedron]"}, "lowest_mixture_of_other_formulas": [{"formula": "ScSb", "space_group": "Fm-3m", "share_of_atoms": 0.667, "formation_energy_eV_per_atom": -1.13, "structure_is_from": "the Materials Project"}, {"formula": "Sc2BiSb", "space_group": "P6_3/mmc", "share_of_atoms": 0.333, "formation_energy_eV_per_atom": -1.001, "structure_is_by_analogy": true}], "energy_above_that_mixture_meV_per_atom": 2}, "notes_on_the_results": {"notes": ["The relaxed crystal is itself among the listed phases, one from Alexandria.", "No lower state came from starting with parallel spins."], "on_the_method": {"known_error": "On compounds with a large volume per atom in our tests, it missed measured formation enthalpies by 0.06 eV per atom and volumes by 1.7% on average. Its competing phases and elements may have used any of our builds. Put on one zero, their energies agreed within 0.13 meV per atom in nine of ten, but about one magnetic run in fifty ended in another state."}}, "run_times": {"relaxation_and_ground_state": ["The learned potential PET-MAD, first guess at the structure, which DFT may not use (12 atoms): 12 s on 4 vCPUs (AMD EPYC).", "r²SCAN+rVV10 single point, 2 runs (12 atoms): 14 s (96 k-points, light settings) and 19 s (36 k-points, spin-polarised) on 4 vCPUs (AMD EPYC).", "r²SCAN+rVV10 single point, 3 runs (12 atoms): from 9 s (96 k-points, spin-polarised, light settings) to 14 s (288 k-points) on 16 vCPUs (AMD EPYC), summing to 33 s.", "r²SCAN+rVV10 relaxation (12 atoms, 5×5×5 k-mesh, 4 steps): 16 s on 16 vCPUs (AMD EPYC).", "r²SCAN+rVV10 single point with band energies (12 atoms, 160 k-points, bands at 241 k-points): 27 s on 16 vCPUs (AMD EPYC).", "r²SCAN+rVV10 single point with density of states (12 atoms, 4×4×4 k-mesh, 8×8×8 k-mesh for the density of states): 14 s on 16 vCPUs (AMD EPYC).", "r²SCAN+rVV10+SOC single point with density of states (12 atoms, 4×4×4 k-mesh, 8×8×8 k-mesh for the density of states): 46 s on 16 vCPUs (AMD EPYC).", "Together these used 39 vCPU-minutes."]}}